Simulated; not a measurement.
{"formula": "Rb4At3Br", "space_group": "Cmmm", "property": "refractive index and optical absorption", "method": {"name": "r²SCAN+rVV10 by independent particles, moved to HSE06's gap, without excitons, local fields, phonons or spin–orbit coupling", "program": "dft", "known_error": "In our tests on 54 crystals with direct gaps over 1.2 eV, it missed the refractive index measured below the gap by 3% on average, while Abbe numbers were about a quarter too high, and absorption near the edge was often only half the measured."}, "notes": ["If p, d or f levels of At form a band edge, spin–orbit coupling mixes them, which can shrink the spread between polarisations.", "The onsets rest on HSE06's gap, which is too narrow in such halides, and leave out excitons, which lower a real edge and so take back part of that error. In our tests on five, that gap lay from 1.5 eV under the measured edge of absorption to 0.3 above it.", "The remaining notes are on the crystal's structure and ground state.", "Nearly all the compounds of At from which the hull is built are copies of like elements' compounds, so a missing competing phase is likelier than usual.", "Spin–orbit coupling, left out unless a result names it, is strong in At. In our r²SCAN tests it raised four astatides' formation energies by 0.2 eV per At atom, lowered KAtF₄'s by as much, and narrowed the astatides' gaps by up to 0.9 eV.", "The gap in r²SCAN+rVV10 is typically 20 to 30% too narrow, by our tests.", "With spin–orbit coupling a gap in r²SCAN+rVV10 is usually too narrow, so it needn't be nearer the real one than the gap without."], "caution": "Some of these results are doubtful; see the notes after them.", "structure": {"cell": {"a": 10.374, "b": 14.642, "c": 5.168}, "sites": [["Rb", "4g", 0.234, 0, 0], ["Rb", "4j", 0, 0.2412, 0.5], ["At", "2c", 0.5, 0, 0.5], ["At", "4e", 0.25, 0.25, 0], ["Br", "2d", 0, 0, 0.5]], "relaxed_in": "r²SCAN+rVV10", "starting_structure": "a guess, made by putting other elements into another crystal's structure, with its cell estimated from like compounds, by learned potentials and a fit to DFT's volumes"}, "values": {"refractive_index_at_long_wavelengths": 1.75, "electronic_permittivity": 3.05, "refractive_index_at_589_nm": 1.79, "birefringence_at_long_wavelengths": 0.002, "birefringence_at_589_nm": 0.002, "abbe_number": 22, "onset_of_direct_absorption_at_1_per_μm_eV": 4.05, "onset_above_band_gap_eV": 0.08, "onset_of_direct_absorption_at_10_per_μm_eV": 5.08, "direct_absorption_at_589_nm_per_μm": 0, "efficiency_of_an_ideal_solar_cell_0.5_μm_thick_by_direct_absorption_percent": 0.0}, "ground_state": {"method": "r²SCAN+rVV10", "program": "dft", "energy_above_hull_meV_per_atom": 14, "magnetic_order": "none"}, "notes_on_the_results": {"notes": ["Every transition is moved up by 0.44 eV, which makes the least direct gap 3.97 eV, as in HSE06. That is also its band gap.", "The transition across r²SCAN+rVV10's least direct gap, at Γ, is allowed: its Kane energy 2|p|²/m is 1.68 eV, as a mean over polarisations (0.00 along a, 0.00 along b and 5.0 along c). Another strong transition lies only 0.10 eV higher, and isn't counted.", "Some polarisation reaches 1 per μm at 3.99 eV, and at 4.12 eV all of them do, a spread of 0.12 eV. By axis, it is first reached at 4.12 eV along a, 4.05 eV along b and 3.99 eV along c.", "Up to 11 eV, the mean ε₂, smoothed by 0.1 eV, has peaks of 4.7 at 6.6 eV and 4.8 at 8.5 eV.", "Spin–orbit coupling, which is left out, narrows the least direct gap by 0.85 eV, and may move the onsets by as much. A solar cell's efficiency could be far from this one."]}, "run_times": {"this_property": ["HSE06 single point (8 atoms, 16 k-points): 15 s on 16 vCPUs (Intel Xeon).", "r²SCAN+rVV10 single point with independent-particle optics, 2 runs (8 atoms, 54 k-points): 34 s (1 k-point for the optics, 29 empty bands) and 8.8 min (64 empty bands, k·p interpolation between the k-points) on 4 vCPUs (Intel Xeon).", "Together these used 41 vCPU-minutes."]}}